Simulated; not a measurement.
{"formula": "K3Zn2F7", "space_group": "I4/mmm", "property": "point defect", "of": {"defect": "Zn vacancy"}, "method": {"name": "HSE06 supercell at one k-point, with the atoms held where r²SCAN left them after a search in PBEsol, and corrected for its size", "program": "VASP 6.6.1, with our DFT code for the band gap and the permittivities, and pydefect 0.10.1 for the correction", "known_error": "This sort of defect wasn't checked systematically, but donors' levels deeper than 0.1 eV were 0.3 eV from measured ones on average, and anion vacancies' 0.5 eV; it binds localised holes less deeply than our study in r²SCAN, by up to 2 eV in the widest gaps."}, "notes": ["Charges from +2 to −2 were calculated, in a supercell of 108 atoms whose images lie 12.1 Å apart. There, at one mean-value k-point, away from Γ, VASP relaxed 26 defect structures with PBEsol, and then, with r²SCAN, the best at each charge that the defect held. A relaxation stops, often at its first step in the second functional, once it is predicted to gain under 4 meV more in the first or 8 meV in the second, and that gain is counted. One that runs out of steps may have up to 50 meV left. The size correction (after Kumagai and Oba) uses a static permittivity of 5.9 to 8.2 by axis.", "The remaining notes are on the crystal's structure and ground state.", "The gap of a halide in r²SCAN is typically 25 to 35% too narrow, by our tests."], "caution": "Some of these results are doubtful; see the notes after them.", "values": {"stable_charges": null, "transition_levels": null}, "structure": {"cell": {"a": 4.05, "c": 21.085}, "sites": [["K", "2a", 0, 0, 0], ["K", "4e", 0, 0, 0.1844], ["Zn", "4e", 0, 0, 0.4035], ["F", "2b", 0, 0, 0.5], ["F", "4e", 0, 0, 0.3083], ["F", "8g", 0, 0.5, 0.0949]], "relaxed_in": "r²SCAN", "starting_structure": "a measured one from the Crystallography Open Database"}, "ground_state": {"method": "r²SCAN", "program": "our DFT code", "energy_above_hull_meV_per_atom": 0, "magnetic_order": "none"}, "notes_on_the_results": {"notes": ["VASP then ran HSE06 on three of the defect's structures and on the perfect cell, with the atoms held. Those are the states that were stable in r²SCAN or might become so, and the hybrid hasn't tested any other charge. The valence-band top is the perfect cell's highest level, moved by r²SCAN's step from its k-point to the true top, and the gap of 6.6 eV is HSE06's by our DFT code.", "Its levels in HSE06 aren't settled, since not every run finished soundly.", "Counting from the valence-band top, the study from r²SCAN's energies, in the same gap, has (0/−1) not settled; (−1/−2) at 2.28 eV. That study's energy at a charge of −1 isn't plain r²SCAN's, whose self-interaction tends to spread a carrier. The trapped hole's energy is taken from its orbital, as calculated in the same structure without that carrier.", "These further numbers aren't settled. By HSE06's own states, at −1 and −2, (−1/−2) lies 0.81 eV above the valence-band top."]}, "run_times": {"this_property": ["Our DFT code, r²SCAN single point (12 atoms, 64 k-points): 5 s on 4 vCPUs (Intel Xeon 6975P-C).", "Our DFT code, HSE06 single point with band energies (12 atoms, 49 k-points, bands at 2 k-points): 28 s on 16 vCPUs (AMD EPYC).", "Our DFT code, r²SCAN single point with band energies (12 atoms, 147 k-points, bands at 4 k-points): 5 s on 4 vCPUs (Intel Xeon 6975P-C).", "Our DFT code, r²SCAN DFPT Γ-point phonons, permittivity and Born charges with their ground state (12 atoms, 64 k-points, further k-points of its own for the field's response): 53 s on 4 vCPUs (Intel Xeon 6975P-C).", "pydefect, finite-size charge corrections, 29 runs: 2 to 4 s each on 4 vCPUs, summing to 78 s.", "Its runs, timed or not, include those on the perfect crystal, and the semilocal search for the defect's structures."]}}